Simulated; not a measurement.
{"material": "Mo(110) on Mo-ended MoC(0001) (tungsten carbide structure)", "family": "metal films on conducting carbides and nitrides", "design": {"metal": "Mo(110)", "substrate": "MoC(0001):Mo"}, "interface": "Mo(110) on Mo-ended MoC(0001) (tungsten carbide structure)", "metal_structure": "bcc", "model": "A clean film on a clean face, at 0 K. It is strained to a common cell with at least six of its atoms to a layer, and never to a smaller one or a multiple of that, even where the two lattices match, so it usually meets the face at many different sites. The work of adhesion is the work to part them, or twice the metal's surface energy if that is less. The contact angle follows from it by the Young–Dupré equation.", "method": "r²SCAN+rVV10 with PAW at 450 eV, in the DFT code. The learned potential PET-MAD searched for the face's reconstruction and the film's placing, and DFT relaxed the lowest that it found, with the ceramic's lower half held and the film's outer layers rigid. There is no dipole correction. Each material's crystal and surface energy, and an insulator's band edges, were calculated once beforehand, and aren't among this design's timed runs.", "check_against_measurements": {"summary": "The work of adhesion was compared with published wetting, mostly read at second hand (Samsonov 1980, Xiao 1996, Nicholas 1998, Frage 2002, and others). Nearly all is of liquid drops, whose works were divided by 0.78, the median ratio of the liquids' measured tensions to the calculated surface energies. Only six pairs on these crystals were scored, too few for a verdict. Changes between Ag, Cu, Co and Ni on TiN were 0.89 J/m² off, against 1.68 for predicting none. The one change of substrate was 2.7 J/m² off, against a single doubtful angle for Co on ZrN, so the least change is supported only for a change of metal. On TiN and TiC, Ag, Cu, Co and Sn came out 0.5 to 1.2 J/m² too high. Pairs that reacted in the laboratory or were disputed were left out, though some are allowed here, such as Co on TiC. The angle was not scored, and the height is unchecked. Those six are all on the rock salt structure. Two that were found later, Cu on Mo₂C and Ag on Ti₂SnC, were missed by 0.1 and 0.2 J/m². The second was calculated to wet fully, so its value is just twice silver's surface energy. The other structures are unchecked, as are films of Sb, Bi and compounds.", "properties": {"work of adhesion": {"bar": "missed, with an error in a change of 1.30 J/m² where at most 0.45 was allowed, on 4 independent changes where 8 were needed", "least_change_taken_as_resolved": "1.5 J/m²"}}}, "warnings": ["This face's ending names its highest atoms, or an ionic crystal's highest cation, which needn't make up its whole outer plane."], "work_of_adhesion_J_per_m2": 5.71, "work_to_part_J_per_m2": 5.71, "work_to_part_before_sides_relax_J_per_m2": 5.9, "work_to_part_by_PET_MAD_J_per_m2": 5.49, "given_back_as_sides_relax_J_per_m2": {"film": 0.07, "ceramic": 0.12}, "contact_angle_degrees": 46, "metal_surface_energy_J_per_m2": 3.37, "ceramic_surface_energy_mean_of_both_faces_J_per_m2": 5.04, "first_layer_above_highest_ceramic_atom_angstrom": 2.33, "first_layer_to_nearest_ceramic_atom": {"Mo–Mo": {"least_angstrom": 2.68, "mean_angstrom": 2.73, "film_atoms": 14, "film_atoms_near_the_least": 14, "near_means_within_angstrom": 0.35}, "Mo–C": {"least_angstrom": 3.73, "mean_angstrom": 3.81, "film_atoms": 14, "film_atoms_near_the_least": 14, "near_means_within_angstrom": 0.35}}, "in_the_top_angstrom_of_a_cell_of_the_bare_face": "1 Mo", "area_angstrom2": 95.1, "film_principal_strains": [0.0004, -0.0286], "angle_as_laid_between_film_shortest_in_plane_bond_and_face_shortest_repeat_degrees": 0.0, "k_mesh": [4, 2, 1], "crystals": ["MoC is indexed in P-6m2, with a = 2.906 Å, c = 2.815 Å, as DFT relaxed it. It started from the Materials Project's entry mp-2305, which PET-MAD relaxed first."], "structure_relaxed_by_PET_MAD": {"cell_angstrom": [[5.812, 5.033, 0.0], [-10.171, 7.55, 0.0], [0.0, 0.0, 26.806]], "elements": ["Mo", "Mo", "Mo", "Mo", "Mo", "Mo", "Mo", "Mo", "Mo", "Mo", "Mo", "Mo", "Mo", "C", "C", "C", "C", "C", "C", "C", "C", "C", "C", "C", "C", "C", "Mo", "Mo", "Mo", "Mo", "Mo", "Mo", "Mo", "Mo", "Mo", "Mo", "Mo", "Mo", "Mo", "C", "C", "C", "C", "C", "C", "C", "C", "C", "C", "C", "C", "C", "Mo", "Mo", "Mo", "Mo", "Mo", "Mo", "Mo", "Mo", "Mo", "Mo", "Mo", "Mo", "Mo", "C", "C", "C", "C", "C", "C", "C", "C", "C", "C", "C", "C", "C", "Mo", "Mo", "Mo", "Mo", "Mo", "Mo", "Mo", "Mo", "Mo", "Mo", "Mo", "Mo", "Mo", "Mo", "Mo", "Mo", "Mo", "Mo", "Mo", "Mo", "Mo", "Mo", "Mo", "Mo", "Mo", "Mo", "Mo", "Mo", "Mo", "Mo", "Mo", "Mo", "Mo", "Mo", "Mo", "Mo", "Mo", "Mo", "Mo", "Mo", "Mo", "Mo", "Mo", "Mo", "Mo", "Mo", "Mo", "Mo", "Mo", "Mo", "Mo", "Mo", "Mo", "Mo", "Mo", "Mo"], "positions_angstrom": [[-7.222, 7.571, 12.202], [-5.739, 10.118, 12.196], [-5.897, 4.928, 12.214], [-4.411, 7.467, 12.207], [-2.909, 10.036, 12.206], [-2.965, 4.949, 12.228], [-1.537, 7.448, 12.224], [-1.407, 2.538, 12.223], [0.01, 5.019, 12.227], [1.426, 7.497, 12.229], [-10.083, 7.616, 12.201], [1.544, 2.582, 12.21], [2.982, 5.082, 12.216], [-7.288, 5.879, 10.856], [-5.806, 8.423, 10.844], [-0.042, 8.333, 10.853], [-4.408, 5.819, 10.857], [-2.95, 8.362, 10.862], [-2.912, 3.326, 10.845], [-1.479, 5.828, 10.85], [4.402, 5.901, 10.837], [0.032, 3.366, 10.841], [1.467, 5.862, 10.843], [-4.33, 10.955, 10.837], [-8.676, 8.439, 10.832], [2.952, 3.397, 10.832], [-7.264, 7.557, 9.411], [-5.804, 10.08, 9.408], [-5.827, 5.021, 9.418], [-4.37, 7.543, 9.417], [-2.911, 10.067, 9.415], [-2.918, 5.021, 9.42], [-1.468, 7.536, 9.42], [-1.446, 2.522, 9.418], [0.001, 5.033, 9.42], [1.447, 7.543, 9.42], [0.011, 0.016, 9.409], [1.465, 2.532, 9.412], [2.916, 5.044, 9.415], [-7.265, 5.872, 8.069], [-5.812, 8.389, 8.069], [-0.0, 8.389, 8.069], [-4.359, 5.872, 8.069], [-2.906, 8.389, 8.069], [-2.906, 3.356, 8.069], [-1.453, 5.872, 8.069], [4.359, 5.872, 8.069], [-0.0, 3.356, 8.069], [1.453, 5.872, 8.069], [-4.359, 10.905, 8.069], [-8.718, 8.389, 8.069], [2.906, 3.356, 8.069], [-7.265, 7.551, 6.581], [-5.812, 10.068, 6.581], [-5.812, 5.034, 6.581], [-4.359, 7.551, 6.581], [-2.906, 10.068, 6.581], [-2.906, 5.034, 6.581], [-1.453, 7.551, 6.581], [-1.453, 2.518, 6.581], [0.0, 5.034, 6.581], [1.453, 7.551, 6.581], [0.0, 0.001, 6.581], [1.453, 2.518, 6.581], [2.906, 5.034, 6.581], [-7.264, 5.873, 5.5], [-5.811, 8.39, 5.5], [0.001, 8.39, 5.5], [-4.358, 5.873, 5.5], [-2.905, 8.39, 5.5], [-2.905, 3.357, 5.5], [-1.452, 5.873, 5.5], [4.36, 5.873, 5.5], [0.001, 3.357, 5.5], [1.454, 5.873, 5.5], [-4.358, 10.907, 5.5], [-8.717, 8.39, 5.5], [2.907, 3.357, 5.5], [-2.467, 13.526, 14.586], [-3.798, 11.195, 14.572], [0.707, 13.918, 14.564], [-4.2, 15.512, 14.551], [-5.571, 13.166, 14.569], [-1.119, 15.861, 14.583], [-5.874, 17.557, 14.522], [-7.254, 15.195, 14.525], [-8.635, 12.833, 14.534], [-7.587, 19.558, 14.594], [-8.942, 17.232, 14.555], [-10.31, 14.884, 14.531], [-0.59, 11.61, 14.596], [-12.065, 16.842, 14.616], [-0.841, 13.746, 16.836], [-2.185, 11.42, 16.842], [-3.526, 9.091, 16.836], [-2.61, 15.722, 16.814], [-3.96, 13.379, 16.818], [-5.306, 11.041, 16.824], [-4.358, 17.715, 16.793], [-5.714, 15.374, 16.798], [-7.069, 13.031, 16.807], [-6.109, 19.691, 16.816], [-7.462, 17.356, 16.804], [-8.815, 15.021, 16.794], [-9.229, 19.341, 16.822], [-10.572, 17.0, 16.818], [-2.388, 13.577, 19.083], [-3.738, 11.24, 19.083], [0.725, 13.937, 19.083], [-4.153, 15.555, 19.083], [-5.502, 13.218, 19.083], [-1.039, 15.914, 19.083], [-5.917, 17.532, 19.083], [-7.266, 15.195, 19.083], [-8.616, 12.858, 19.083], [-7.681, 19.509, 19.083], [-9.031, 17.173, 19.083], [-10.38, 14.836, 19.083], [-0.624, 11.6, 19.083], [-12.144, 16.813, 19.083], [-0.832, 13.757, 21.306], [-2.181, 11.42, 21.306], [-3.53, 9.083, 21.306], [-2.596, 15.734, 21.306], [-3.945, 13.398, 21.306], [-5.294, 11.061, 21.306], [-4.36, 17.712, 21.306], [-5.71, 15.375, 21.306], [-7.059, 13.038, 21.306], [-6.125, 19.689, 21.306], [-7.474, 17.352, 21.306], [-8.823, 15.015, 21.306], [-9.238, 19.33, 21.306], [-10.587, 16.993, 21.306]]}, "structure_relaxed_by_DFT": {"cell_angstrom": [[5.812, 5.033, 0.0], [-10.171, 7.55, 0.0], [0.0, 0.0, 26.806]], "elements": ["Mo", "Mo", "Mo", "Mo", "Mo", "Mo", "Mo", "Mo", "Mo", "Mo", "Mo", "Mo", "Mo", "C", "C", "C", "C", "C", "C", "C", "C", "C", "C", "C", "C", "C", "Mo", "Mo", "Mo", "Mo", "Mo", "Mo", "Mo", "Mo", "Mo", "Mo", "Mo", "Mo", "Mo", "C", "C", "C", "C", "C", "C", "C", "C", "C", "C", "C", "C", "C", "Mo", "Mo", "Mo", "Mo", "Mo", "Mo", "Mo", "Mo", "Mo", "Mo", "Mo", "Mo", "Mo", "C", "C", "C", "C", "C", "C", "C", "C", "C", "C", "C", "C", "C", "Mo", "Mo", "Mo", "Mo", "Mo", "Mo", "Mo", "Mo", "Mo", "Mo", "Mo", "Mo", "Mo", "Mo", "Mo", "Mo", "Mo", "Mo", "Mo", "Mo", "Mo", "Mo", "Mo", "Mo", "Mo", "Mo", "Mo", "Mo", "Mo", "Mo", "Mo", "Mo", "Mo", "Mo", "Mo", "Mo", "Mo", "Mo", "Mo", "Mo", "Mo", "Mo", "Mo", "Mo", "Mo", "Mo", "Mo", "Mo", "Mo", "Mo", "Mo", "Mo", "Mo", "Mo", "Mo", "Mo"], "positions_angstrom": [[-7.232, 7.562, 12.233], [-5.737, 10.131, 12.227], [-5.924, 4.903, 12.262], [-4.45, 7.442, 12.25], [-2.94, 10.01, 12.243], [-2.978, 4.934, 12.263], [-1.555, 7.42, 12.268], [-1.402, 2.563, 12.253], [0.009, 5.035, 12.253], [1.421, 7.498, 12.257], [-10.077, 7.64, 12.236], [1.55, 2.608, 12.247], [2.989, 5.109, 12.253], [-7.303, 5.869, 10.896], [-5.814, 8.425, 10.877], [-0.053, 8.318, 10.895], [-4.423, 5.802, 10.904], [-2.967, 8.342, 10.907], [-2.916, 3.315, 10.877], [-1.487, 5.813, 10.884], [4.409, 5.907, 10.873], [0.037, 3.366, 10.875], [1.468, 5.856, 10.875], [-4.331, 10.966, 10.872], [-8.673, 8.453, 10.871], [2.958, 3.408, 10.87], [-7.26, 7.556, 9.43], [-5.799, 10.079, 9.427], [-5.832, 5.014, 9.438], [-4.372, 7.537, 9.434], [-2.91, 10.063, 9.432], [-2.922, 5.016, 9.436], [-1.474, 7.529, 9.438], [-1.445, 2.522, 9.433], [0.001, 5.031, 9.434], [1.445, 7.539, 9.435], [0.017, 0.017, 9.428], [1.47, 2.533, 9.431], [2.919, 5.045, 9.432], [-7.265, 5.872, 8.069], [-5.812, 8.389, 8.069], [0.0, 8.389, 8.069], [-4.359, 5.872, 8.069], [-2.906, 8.389, 8.069], [-2.906, 3.356, 8.069], [-1.453, 5.872, 8.069], [4.359, 5.872, 8.069], [0.0, 3.356, 8.069], [1.453, 5.872, 8.069], [-4.359, 10.905, 8.069], [-8.718, 8.389, 8.069], [2.906, 3.356, 8.069], [-7.265, 7.551, 6.581], [-5.812, 10.068, 6.581], [-5.812, 5.034, 6.581], [-4.359, 7.551, 6.581], [-2.906, 10.068, 6.581], [-2.906, 5.034, 6.581], [-1.453, 7.551, 6.581], [-1.453, 2.518, 6.581], [0.0, 5.034, 6.581], [1.453, 7.551, 6.581], [0.0, 0.001, 6.581], [1.453, 2.518, 6.581], [2.906, 5.034, 6.581], [-7.264, 5.873, 5.5], [-5.811, 8.39, 5.5], [0.001, 8.39, 5.5], [-4.358, 5.873, 5.5], [-2.905, 8.39, 5.5], [-2.905, 3.357, 5.5], [-1.452, 5.873, 5.5], [4.36, 5.873, 5.5], [0.001, 3.357, 5.5], [1.454, 5.873, 5.5], [-4.358, 10.907, 5.5], [-8.717, 8.39, 5.5], [2.907, 3.357, 5.5], [-2.455, 13.533, 14.635], [-3.787, 11.21, 14.604], [0.692, 13.924, 14.597], [-4.208, 15.489, 14.579], [-5.573, 13.148, 14.606], [-1.113, 15.853, 14.631], [-5.89, 17.542, 14.55], [-7.269, 15.174, 14.551], [-8.647, 12.809, 14.559], [-7.608, 19.57, 14.607], [-8.96, 17.235, 14.575], [-10.326, 14.877, 14.556], [-0.62, 11.611, 14.628], [-12.093, 16.851, 14.639], [-0.845, 13.751, 16.874], [-2.189, 11.419, 16.879], [-3.531, 9.086, 16.866], [-2.62, 15.73, 16.841], [-3.968, 13.39, 16.847], [-5.312, 11.052, 16.856], [-4.363, 17.719, 16.812], [-5.721, 15.378, 16.819], [-7.078, 13.037, 16.831], [-6.111, 19.693, 16.832], [-7.463, 17.36, 16.822], [-8.818, 15.024, 16.813], [-9.231, 19.334, 16.851], [-10.574, 16.996, 16.842], [-2.393, 13.58, 19.1], [-3.742, 11.244, 19.1], [0.72, 13.94, 19.1], [-4.158, 15.558, 19.1], [-5.507, 13.221, 19.1], [-1.044, 15.917, 19.1], [-5.922, 17.535, 19.1], [-7.271, 15.198, 19.1], [-8.62, 12.861, 19.1], [-7.686, 19.512, 19.1], [-9.035, 17.176, 19.1], [-10.384, 14.839, 19.1], [-0.629, 11.603, 19.1], [-12.149, 16.816, 19.1], [-0.836, 13.76, 21.323], [-2.186, 11.423, 21.323], [-3.535, 9.086, 21.323], [-2.601, 15.738, 21.323], [-3.95, 13.401, 21.323], [-5.299, 11.064, 21.323], [-4.365, 17.715, 21.323], [-5.714, 15.378, 21.323], [-7.063, 13.041, 21.323], [-6.129, 19.692, 21.323], [-7.478, 17.355, 21.323], [-8.828, 15.018, 21.323], [-9.243, 19.333, 21.323], [-10.592, 16.996, 21.323]]}, "run_times": ["search of a film's placings with PET-MAD (134 atoms): 74 s on 16 vCPUs (AMD EPYC).", "r²SCAN+rVV10 relaxation of a slab, 5 runs (56 to 134 atoms): 54 to 376 s each on 16 vCPUs (AMD EPYC, Intel Xeon)."]}